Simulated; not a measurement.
{"formula": "KNa2InF6", "space_group": "R3", "property": "band gap", "method": {"name": "HSE06, without phonons or spin–orbit coupling, but for the values that name the coupling", "program": "dft"}, "notes": ["HSE06's band edges were sought on its k-mesh, at points where the ground state's bands lie at or near their edges, and where its own levels pointed to a narrower gap. So a place that symmetry doesn't fix is usually taken from those bands, and is only rough.", "Coordinates of k are in the reciprocal axes of the conventional cell."], "values": {"band_gap_eV": 7.47, "gap_type": "indirect", "valence_top_at": "near k = (0.4, 0, 1)", "conduction_bottom_at": "Γ", "least_direct_gap_eV": 7.51, "least_direct_gap_at": "Γ", "band_gap_with_spin_orbit_eV": 7.46}, "structure": {"cell": {"a": 5.835, "c": 15.655}, "sites": [["K", "3a", 0, 0, 0], ["Na", "3a", 0, 0, 0.2094], ["Na", "3a", 0, 0, 0.7211], ["In", "3a", 0, 0, 0.5183], ["F", "9b", 0.0273, 0.3498, 0.12], ["F", "9b", 0.087, 0.7125, 0.2724]], "relaxed_in": "r²SCAN", "starting_structure": "a calculated one from the Alexandria database"}, "ground_state": {"method": "r²SCAN", "program": "dft", "energy_above_hull_meV_per_atom": 32, "band_gap_eV": 6.08, "magnetic_order": "none"}, "notes_on_the_results": {"notes": ["The gap with spin–orbit coupling is HSE06's, less the 0.01 eV that the coupling takes from the gap in r²SCAN on this structure."], "on_the_method": {"known_error": "In our tests on 19 halides to which it gave over 6 eV, HSE06 was 2 eV narrower than the measured gap on average."}}, "run_times": {"this_property": ["HSE06 single point with band energies (10 atoms, 50 k-points, bands at 3 k-points): 17 s on 16 vCPUs (Intel Xeon).", "r²SCAN+SOC single point with band energies (10 atoms, 4×4×4 k-mesh, with a search for the band edges over many further k-points): 14 s on 16 vCPUs (Intel Xeon).", "Together these used 8.3 vCPU-minutes.", "Of these, the runs added for a study of the band edges with spin–orbit coupling (methods run: r²SCAN+SOC) used 3.7 vCPU-minutes.", "A calculation may also rest on runs that weren't added for it."]}}